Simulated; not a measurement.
{"series": "A film of tetragonal (P4mm) PbTiO₃ (001), 17 cation planes thick, ending in TiO₂, at the polar bulk's lattice, on SrO-ended SrRuO₃(001) and under a second electrode", "what_changes": "the top electrode", "about": "These values are gathered from the members' own records, and the series may have further members that aren't given here. A pair of members is compared in the methods that have both. The methods disagree on it if two put it in opposite orders, each by more than any stated margin, and it's otherwise too close to tell if one is within that margin. Signs are counted likewise. A percentage is null where the mean size is within the margin. Agreement between methods doesn't show that they're right.", "quantities": [{"quantity": "the electron barrier at the top electrode, with the polarisation pointing away from it, with HSE06's band edges, in eV", "methods_and_checks": ["Each is a shorted, periodic stack at 0 K, relaxed in r²SCAN+rVV10 in VASP from one domain, with interfaces that the learned potential PET-MAD proposed. The other methods are single points on that structure. The electrodes are strained onto the film, by amounts and in cells that can differ between members. An alloy is one ordered arrangement. A stack with an electrode of pure Fe, Co or Ni has collinear spin, and any other has no spin, even if it's magnetic. A barrier is the distance from the Fermi level to the film's band edge, extrapolated to its outermost cations along the straight line of the electrostatic potential at its middle's atoms, whose slope is the field. In a polar (001) fluorite that line is fitted with a tail from each face, which falls to 31% a plane, so its field is the one that the middle would have without the faces' distortions. The values with HSE06's edges are r²SCAN+rVV10's, moved by HSE06's shift of the edge in the film's bulk, so for one bulk their changes are r²SCAN+rVV10's own. These ideal interfaces miss our marks against measured ones, which are rough, oxidised and full of defects. Our 52 barriers with HSE06's edges are a mean of 0.6 eV (28%) off, counting three that we couldn't calculate as wholly wrong, and their changes between electrodes 0.47 eV (94%), with 71% of signs right. In GaN the Fermi level always came out too near the valence band, by up to 1.2 eV. In our own tests, HSE06 in the whole stack differed from its edges alone by a mean of 0.15 eV, and by up to 0.7 (25%). An electrode twice as thick moved two stacks' barriers by up to 0.07 eV (3%), and Quantum ESPRESSO matched VASP's PBEsol barriers to a mean of 0.01 eV (under 1%). Faces of nearly the same energy can have very different barriers, and the search can miss a lower one. Between HfO₂, Hf₀.₅Zr₀.₅O₂ and ZrO₂ on one electrode, beyond the usual shift between those films, 30% of the barriers differed by over 0.25 eV (14% of their mean), and the worst by 2.5 eV, which can reverse the change on switching. So such a difference may come from the face that was found, and not from the film or electrode."], "members": [{"member": "Ag(001)", "note": "Its cell has 15 Å², with an electrode strained by up to 5%. Polarised upwards: Its polarisation reversed. The film is reconstructed at the face that the polarisation points away from, which can move a barrier by several tenths of an eV. It has doubts on the k-mesh. ", "HSE06's edges on r²SCAN+rVV10's line-up": 1.4}, {"member": "Al(001)", "note": "Its cell has 15 Å², with an electrode strained by up to 3%. Polarised upwards: Its polarisation reversed. The film is reconstructed at both faces, which can move a barrier by several tenths of an eV. It has doubts on a distorted electrode and the k-mesh. "}, {"member": "Au(001)", "note": "Its cell has 15 Å², with an electrode strained by up to 6%. Polarised upwards: Its polarisation reversed. The film is reconstructed at the face that the polarisation points away from, which can move a barrier by several tenths of an eV. It has doubts on the k-mesh. ", "HSE06's edges on r²SCAN+rVV10's line-up": 1.47}, {"member": "Ir(001)", "note": "Its cell has 15 Å², with an electrode strained by up to 1%. Polarised upwards: Its polarisation reversed. The film is reconstructed at both faces, which can move a barrier by several tenths of an eV. It has doubts on the k-mesh. ", "HSE06's edges on r²SCAN+rVV10's line-up": 1.07}, {"member": "Pd(001)", "note": "Its cell has 15 Å², with an electrode strained by up to 1%. It has doubts on the k-mesh, spin and carriers that may spill into the film in r²SCAN+rVV10. ", "HSE06's edges on r²SCAN+rVV10's line-up": 1.45}, {"member": "Pt(001)", "note": "Its cell has 15 Å², with an electrode strained by up to 1%. Polarised upwards: Its polarisation reversed. The film is reconstructed at both faces, which can move a barrier by several tenths of an eV. It has doubts on the k-mesh. ", "HSE06's edges on r²SCAN+rVV10's line-up": 1.19}, {"member": "SrO-ended SrMoO₃(001)", "note": "Its cell has 15 Å², with an electrode strained by up to 3%. Polarised upwards: Its polarisation reversed. The film is reconstructed at the face that the polarisation points away from, which can move a barrier by several tenths of an eV. It has doubts on the k-mesh and spin. ", "HSE06's edges on r²SCAN+rVV10's line-up": 1.33}, {"member": "SrO-ended SrRuO₃(001)", "note": "Its cell has 15 Å², with an electrode strained by up to 1%. It has doubts on the k-mesh, spin and carriers that may spill into the film in r²SCAN+rVV10.", "HSE06's edges on r²SCAN+rVV10's line-up": 2.0}, {"member": "SrO-ended SrVO₃(001)", "note": "Its cell has 15 Å², with an electrode strained by up to 2%. Polarised upwards: Its polarisation reversed. The film is reconstructed at the face that the polarisation points away from, which can move a barrier by several tenths of an eV. It has doubts on the k-mesh and spin. ", "HSE06's edges on r²SCAN+rVV10's line-up": 1.5}]}, {"quantity": "the electron barrier at the top electrode, with the polarisation pointing away from it, in eV", "methods_and_checks": ["Each is a shorted, periodic stack at 0 K, relaxed in r²SCAN+rVV10 in VASP from one domain, with interfaces that the learned potential PET-MAD proposed. The other methods are single points on that structure. The electrodes are strained onto the film, by amounts and in cells that can differ between members. An alloy is one ordered arrangement. A stack with an electrode of pure Fe, Co or Ni has collinear spin, and any other has no spin, even if it's magnetic. A barrier is the distance from the Fermi level to the film's band edge, extrapolated to its outermost cations along the straight line of the electrostatic potential at its middle's atoms, whose slope is the field. In a polar (001) fluorite that line is fitted with a tail from each face, which falls to 31% a plane, so its field is the one that the middle would have without the faces' distortions. These ideal interfaces miss our marks against measured ones, which are rough, oxidised and full of defects. Our 52 barriers with HSE06's edges are a mean of 0.6 eV (28%) off, counting three that we couldn't calculate as wholly wrong, and their changes between electrodes 0.47 eV (94%), with 71% of signs right. In GaN the Fermi level always came out too near the valence band, by up to 1.2 eV. In our own tests, HSE06 in the whole stack differed from its edges alone by a mean of 0.15 eV, and by up to 0.7 (25%). An electrode twice as thick moved two stacks' barriers by up to 0.07 eV (3%), and Quantum ESPRESSO matched VASP's PBEsol barriers to a mean of 0.01 eV (under 1%). Faces of nearly the same energy can have very different barriers, and the search can miss a lower one. Between HfO₂, Hf₀.₅Zr₀.₅O₂ and ZrO₂ on one electrode, beyond the usual shift between those films, 30% of the barriers differed by over 0.25 eV (14% of their mean), and the worst by 2.5 eV, which can reverse the change on switching. So such a difference may come from the face that was found, and not from the film or electrode."]}, {"quantity": "the upward polarisation in the film's middle, as a share of the bulk's at the same strain, after relaxing from the upward state", "methods_and_checks": ["Each is a shorted, periodic stack at 0 K, relaxed in r²SCAN+rVV10 in VASP from one domain, with interfaces that the learned potential PET-MAD proposed. The other methods are single points on that structure. The electrodes are strained onto the film, by amounts and in cells that can differ between members. An alloy is one ordered arrangement. A stack with an electrode of pure Fe, Co or Ni has collinear spin, and any other has no spin, even if it's magnetic. The barriers' changes on switching also miss our mark. Eight are a mean of 0.7 eV (130%) from measured ones, which is worse than guessing no change. SrRuO₃'s screening length on BaTiO₃ is 2.1 and 3.4 times two measured ones. An electrode twice as thick moved two stacks' changes by 0.05 eV (14 and 10%). Faces of nearly the same energy can have very different barriers, and the search can miss a lower one. Between HfO₂, Hf₀.₅Zr₀.₅O₂ and ZrO₂ on one electrode, beyond the usual shift between those films, 30% of the barriers differed by over 0.25 eV (14% of their mean), and the worst by 2.5 eV, which can reverse the change on switching. So such a difference may come from the face that was found, and not from the film or electrode."], "members": [{"member": "Ag(001)", "note": "Its cell has 15 Å², with an electrode strained by up to 5%. Polarised upwards: Its polarisation reversed. The film is reconstructed at the face that the polarisation points away from, which can move a barrier by several tenths of an eV. It has doubts on the k-mesh. ", "r²SCAN+rVV10": -0.74}, {"member": "Al(001)", "note": "Its cell has 15 Å², with an electrode strained by up to 3%. Polarised upwards: Its polarisation reversed. The film is reconstructed at both faces, which can move a barrier by several tenths of an eV. It has doubts on a distorted electrode and the k-mesh. ", "r²SCAN+rVV10": -0.97}, {"member": "Au(001)", "note": "Its cell has 15 Å², with an electrode strained by up to 6%. Polarised upwards: Its polarisation reversed. The film is reconstructed at the face that the polarisation points away from, which can move a barrier by several tenths of an eV. It has doubts on the k-mesh. ", "r²SCAN+rVV10": -0.69}, {"member": "Ir(001)", "note": "Its cell has 15 Å², with an electrode strained by up to 1%. Polarised upwards: Its polarisation reversed. The film is reconstructed at both faces, which can move a barrier by several tenths of an eV. It has doubts on the k-mesh. ", "r²SCAN+rVV10": -0.84}, {"member": "Pd(001)", "note": "Its cell has 15 Å², with an electrode strained by up to 1%. It has doubts on the k-mesh, spin and carriers that may spill into the film in r²SCAN+rVV10. ", "r²SCAN+rVV10": 0.47}, {"member": "Pt(001)", "note": "Its cell has 15 Å², with an electrode strained by up to 1%. Polarised upwards: Its polarisation reversed. The film is reconstructed at both faces, which can move a barrier by several tenths of an eV. It has doubts on the k-mesh. "}, {"member": "SrO-ended SrMoO₃(001)", "note": "Its cell has 15 Å², with an electrode strained by up to 3%. Polarised upwards: Its polarisation reversed. The film is reconstructed at the face that the polarisation points away from, which can move a barrier by several tenths of an eV. It has doubts on the k-mesh and spin. ", "r²SCAN+rVV10": -0.75}, {"member": "SrO-ended SrRuO₃(001)", "note": "Its cell has 15 Å², with an electrode strained by up to 1%. It has doubts on the k-mesh, spin and carriers that may spill into the film in r²SCAN+rVV10.", "r²SCAN+rVV10": 0.5}, {"member": "SrO-ended SrVO₃(001)", "note": "Its cell has 15 Å², with an electrode strained by up to 2%. Polarised upwards: Its polarisation reversed. The film is reconstructed at the face that the polarisation points away from, which can move a barrier by several tenths of an eV. It has doubts on the k-mesh and spin. ", "r²SCAN+rVV10": -0.67}]}, {"quantity": "the downward polarisation in the film's middle, as a share of the bulk's at the same strain, after relaxing from the downward state", "methods_and_checks": ["Each is a shorted, periodic stack at 0 K, relaxed in r²SCAN+rVV10 in VASP from one domain, with interfaces that the learned potential PET-MAD proposed. The other methods are single points on that structure. The electrodes are strained onto the film, by amounts and in cells that can differ between members. An alloy is one ordered arrangement. A stack with an electrode of pure Fe, Co or Ni has collinear spin, and any other has no spin, even if it's magnetic. The barriers' changes on switching also miss our mark. Eight are a mean of 0.7 eV (130%) from measured ones, which is worse than guessing no change. SrRuO₃'s screening length on BaTiO₃ is 2.1 and 3.4 times two measured ones. An electrode twice as thick moved two stacks' changes by 0.05 eV (14 and 10%). Faces of nearly the same energy can have very different barriers, and the search can miss a lower one. Between HfO₂, Hf₀.₅Zr₀.₅O₂ and ZrO₂ on one electrode, beyond the usual shift between those films, 30% of the barriers differed by over 0.25 eV (14% of their mean), and the worst by 2.5 eV, which can reverse the change on switching. So such a difference may come from the face that was found, and not from the film or electrode."], "members": [{"member": "Ag(001)", "note": "Its cell has 15 Å², with an electrode strained by up to 5%. Polarised upwards: Its polarisation reversed. The film is reconstructed at the face that the polarisation points away from, which can move a barrier by several tenths of an eV. It has doubts on the k-mesh. ", "r²SCAN+rVV10": 0.73}, {"member": "Al(001)", "note": "Its cell has 15 Å², with an electrode strained by up to 3%. Polarised upwards: Its polarisation reversed. The film is reconstructed at both faces, which can move a barrier by several tenths of an eV. It has doubts on a distorted electrode and the k-mesh. ", "r²SCAN+rVV10": 0.97}, {"member": "Au(001)", "note": "Its cell has 15 Å², with an electrode strained by up to 6%. Polarised upwards: Its polarisation reversed. The film is reconstructed at the face that the polarisation points away from, which can move a barrier by several tenths of an eV. It has doubts on the k-mesh. ", "r²SCAN+rVV10": 0.7}, {"member": "Ir(001)", "note": "Its cell has 15 Å², with an electrode strained by up to 1%. Polarised upwards: Its polarisation reversed. The film is reconstructed at both faces, which can move a barrier by several tenths of an eV. It has doubts on the k-mesh. ", "r²SCAN+rVV10": 0.85}, {"member": "Pd(001)", "note": "Its cell has 15 Å², with an electrode strained by up to 1%. It has doubts on the k-mesh, spin and carriers that may spill into the film in r²SCAN+rVV10. ", "r²SCAN+rVV10": 0.72}, {"member": "Pt(001)", "note": "Its cell has 15 Å², with an electrode strained by up to 1%. Polarised upwards: Its polarisation reversed. The film is reconstructed at both faces, which can move a barrier by several tenths of an eV. It has doubts on the k-mesh. "}, {"member": "SrO-ended SrMoO₃(001)", "note": "Its cell has 15 Å², with an electrode strained by up to 3%. Polarised upwards: Its polarisation reversed. The film is reconstructed at the face that the polarisation points away from, which can move a barrier by several tenths of an eV. It has doubts on the k-mesh and spin. ", "r²SCAN+rVV10": 0.78}, {"member": "SrO-ended SrVO₃(001)", "note": "Its cell has 15 Å², with an electrode strained by up to 2%. Polarised upwards: Its polarisation reversed. The film is reconstructed at the face that the polarisation points away from, which can move a barrier by several tenths of an eV. It has doubts on the k-mesh and spin. ", "r²SCAN+rVV10": 0.68}]}, {"quantity": "the electron barrier at the top electrode, with the polarisation pointing towards it, with HSE06's band edges, in eV", "methods_and_checks": ["Each is a shorted, periodic stack at 0 K, relaxed in r²SCAN+rVV10 in VASP from one domain, with interfaces that the learned potential PET-MAD proposed. The other methods are single points on that structure. The electrodes are strained onto the film, by amounts and in cells that can differ between members. An alloy is one ordered arrangement. A stack with an electrode of pure Fe, Co or Ni has collinear spin, and any other has no spin, even if it's magnetic. A barrier is the distance from the Fermi level to the film's band edge, extrapolated to its outermost cations along the straight line of the electrostatic potential at its middle's atoms, whose slope is the field. In a polar (001) fluorite that line is fitted with a tail from each face, which falls to 31% a plane, so its field is the one that the middle would have without the faces' distortions. The values with HSE06's edges are r²SCAN+rVV10's, moved by HSE06's shift of the edge in the film's bulk, so for one bulk their changes are r²SCAN+rVV10's own. These ideal interfaces miss our marks against measured ones, which are rough, oxidised and full of defects. Our 52 barriers with HSE06's edges are a mean of 0.6 eV (28%) off, counting three that we couldn't calculate as wholly wrong, and their changes between electrodes 0.47 eV (94%), with 71% of signs right. In GaN the Fermi level always came out too near the valence band, by up to 1.2 eV. In our own tests, HSE06 in the whole stack differed from its edges alone by a mean of 0.15 eV, and by up to 0.7 (25%). An electrode twice as thick moved two stacks' barriers by up to 0.07 eV (3%), and Quantum ESPRESSO matched VASP's PBEsol barriers to a mean of 0.01 eV (under 1%). Faces of nearly the same energy can have very different barriers, and the search can miss a lower one. Between HfO₂, Hf₀.₅Zr₀.₅O₂ and ZrO₂ on one electrode, beyond the usual shift between those films, 30% of the barriers differed by over 0.25 eV (14% of their mean), and the worst by 2.5 eV, which can reverse the change on switching. So such a difference may come from the face that was found, and not from the film or electrode."], "members": [{"member": "Pd(001)", "note": "Its cell has 15 Å², with an electrode strained by up to 1%. It has doubts on the k-mesh, spin and carriers that may spill into the film in r²SCAN+rVV10. ", "HSE06's edges on r²SCAN+rVV10's line-up": 0.57}, {"member": "SrO-ended SrRuO₃(001)", "note": "Its cell has 15 Å², with an electrode strained by up to 1%. It has doubts on the k-mesh, spin and carriers that may spill into the film in r²SCAN+rVV10.", "HSE06's edges on r²SCAN+rVV10's line-up": 0.52}]}, {"quantity": "the electron barrier at the top electrode, with the polarisation pointing towards it, in eV", "methods_and_checks": ["Each is a shorted, periodic stack at 0 K, relaxed in r²SCAN+rVV10 in VASP from one domain, with interfaces that the learned potential PET-MAD proposed. The other methods are single points on that structure. The electrodes are strained onto the film, by amounts and in cells that can differ between members. An alloy is one ordered arrangement. A stack with an electrode of pure Fe, Co or Ni has collinear spin, and any other has no spin, even if it's magnetic. A barrier is the distance from the Fermi level to the film's band edge, extrapolated to its outermost cations along the straight line of the electrostatic potential at its middle's atoms, whose slope is the field. In a polar (001) fluorite that line is fitted with a tail from each face, which falls to 31% a plane, so its field is the one that the middle would have without the faces' distortions. These ideal interfaces miss our marks against measured ones, which are rough, oxidised and full of defects. Our 52 barriers with HSE06's edges are a mean of 0.6 eV (28%) off, counting three that we couldn't calculate as wholly wrong, and their changes between electrodes 0.47 eV (94%), with 71% of signs right. In GaN the Fermi level always came out too near the valence band, by up to 1.2 eV. In our own tests, HSE06 in the whole stack differed from its edges alone by a mean of 0.15 eV, and by up to 0.7 (25%). An electrode twice as thick moved two stacks' barriers by up to 0.07 eV (3%), and Quantum ESPRESSO matched VASP's PBEsol barriers to a mean of 0.01 eV (under 1%). Faces of nearly the same energy can have very different barriers, and the search can miss a lower one. Between HfO₂, Hf₀.₅Zr₀.₅O₂ and ZrO₂ on one electrode, beyond the usual shift between those films, 30% of the barriers differed by over 0.25 eV (14% of their mean), and the worst by 2.5 eV, which can reverse the change on switching. So such a difference may come from the face that was found, and not from the film or electrode."], "members": [{"member": "Pd(001)", "note": "Its cell has 15 Å², with an electrode strained by up to 1%. It has doubts on the k-mesh, spin and carriers that may spill into the film in r²SCAN+rVV10. ", "r²SCAN+rVV10": 0.05, "PBEsol": -0.06, "LDA": -0.09, "RPBE": -0.04, "TASK": 0.12}, {"member": "SrO-ended SrRuO₃(001)", "note": "Its cell has 15 Å², with an electrode strained by up to 1%. It has doubts on the k-mesh, spin and carriers that may spill into the film in r²SCAN+rVV10.", "r²SCAN+rVV10": 0.0, "PBEsol": -0.15, "LDA": -0.18, "RPBE": -0.12, "TASK": 0.09}], "agreement": {"margin": 0.05, "all methods": {"on_each_member's_sign": {"agree": 0, "disagree": 2}, "on_each_pair's_order": {"agree": 0, "disagree": 0}}, "PBEsol against r²SCAN+rVV10": {"on_each_member's_sign": {"agree": 0, "disagree": 0, "too_close_to_tell": 2}, "on_each_pair's_order": {"agree": 0, "disagree": 0}, "mean_difference": -0.13, "mean_absolute_difference_as_percent_of_the_mean_size": null, "mean_absolute_difference_in_changes_between_members_as_percent_of_their_mean_size": null}, "LDA against r²SCAN+rVV10": {"on_each_member's_sign": {"agree": 0, "disagree": 0, "too_close_to_tell": 2}, "on_each_pair's_order": {"agree": 0, "disagree": 0}, "mean_difference": -0.16, "mean_absolute_difference_as_percent_of_the_mean_size": null, "mean_absolute_difference_in_changes_between_members_as_percent_of_their_mean_size": null}, "RPBE against r²SCAN+rVV10": {"on_each_member's_sign": {"agree": 0, "disagree": 0, "too_close_to_tell": 2}, "on_each_pair's_order": {"agree": 0, "disagree": 0}, "mean_difference": -0.105, "mean_absolute_difference_as_percent_of_the_mean_size": null, "mean_absolute_difference_in_changes_between_members_as_percent_of_their_mean_size": null}, "TASK against r²SCAN+rVV10": {"on_each_member's_sign": {"agree": 0, "disagree": 0, "too_close_to_tell": 2}, "on_each_pair's_order": {"agree": 0, "disagree": 0}, "mean_difference": 0.08, "mean_absolute_difference_as_percent_of_the_mean_size": null, "mean_absolute_difference_in_changes_between_members_as_percent_of_their_mean_size": null}}}, {"quantity": "the top electrode's electron barrier with the polarisation pointing away from it, less that with it pointing towards it, in eV", "methods_and_checks": ["Each is a shorted, periodic stack at 0 K, relaxed in r²SCAN+rVV10 in VASP from one domain, with interfaces that the learned potential PET-MAD proposed. The other methods are single points on that structure. The electrodes are strained onto the film, by amounts and in cells that can differ between members. An alloy is one ordered arrangement. A stack with an electrode of pure Fe, Co or Ni has collinear spin, and any other has no spin, even if it's magnetic. A barrier is the distance from the Fermi level to the film's band edge, extrapolated to its outermost cations along the straight line of the electrostatic potential at its middle's atoms, whose slope is the field. In a polar (001) fluorite that line is fitted with a tail from each face, which falls to 31% a plane, so its field is the one that the middle would have without the faces' distortions. A cubic electrode on a perovskite starts from one registry in both polarities, and otherwise each polarity has its own lowest interfaces. A change in their bonding can outweigh the imperfect screening, and reverse the sign. The barriers' changes on switching also miss our mark. Eight are a mean of 0.7 eV (130%) from measured ones, which is worse than guessing no change. SrRuO₃'s screening length on BaTiO₃ is 2.1 and 3.4 times two measured ones. An electrode twice as thick moved two stacks' changes by 0.05 eV (14 and 10%). Faces of nearly the same energy can have very different barriers, and the search can miss a lower one. Between HfO₂, Hf₀.₅Zr₀.₅O₂ and ZrO₂ on one electrode, beyond the usual shift between those films, 30% of the barriers differed by over 0.25 eV (14% of their mean), and the worst by 2.5 eV, which can reverse the change on switching. So such a difference may come from the face that was found, and not from the film or electrode."], "members": [{"member": "Pd(001)", "note": "Its cell has 15 Å², with an electrode strained by up to 1%. It has doubts on the k-mesh, spin and carriers that may spill into the film in r²SCAN+rVV10. "}, {"member": "SrO-ended SrRuO₃(001)", "note": "Its cell has 15 Å², with an electrode strained by up to 1%. It has doubts on the k-mesh, spin and carriers that may spill into the film in r²SCAN+rVV10.", "r²SCAN+rVV10": 1.48, "PBEsol": 1.28, "LDA": 1.26, "RPBE": 1.31, "TASK": 1.62}]}, {"quantity": "the top electrode's effective screening length, in Å", "methods_and_checks": ["Each is a shorted, periodic stack at 0 K, relaxed in r²SCAN+rVV10 in VASP from one domain, with interfaces that the learned potential PET-MAD proposed. The other methods are single points on that structure. The electrodes are strained onto the film, by amounts and in cells that can differ between members. An alloy is one ordered arrangement. A stack with an electrode of pure Fe, Co or Ni has collinear spin, and any other has no spin, even if it's magnetic. A barrier is the distance from the Fermi level to the film's band edge, extrapolated to its outermost cations along the straight line of the electrostatic potential at its middle's atoms, whose slope is the field. In a polar (001) fluorite that line is fitted with a tail from each face, which falls to 31% a plane, so its field is the one that the middle would have without the faces' distortions. The effective screening length is ε₀ times the barrier's change on switching, over the displacement field's. A cubic electrode on a perovskite starts from one registry in both polarities, and otherwise each polarity has its own lowest interfaces. A change in their bonding can outweigh the imperfect screening, and reverse the sign. The barriers' changes on switching also miss our mark. Eight are a mean of 0.7 eV (130%) from measured ones, which is worse than guessing no change. SrRuO₃'s screening length on BaTiO₃ is 2.1 and 3.4 times two measured ones. An electrode twice as thick moved two stacks' changes by 0.05 eV (14 and 10%). Faces of nearly the same energy can have very different barriers, and the search can miss a lower one. Between HfO₂, Hf₀.₅Zr₀.₅O₂ and ZrO₂ on one electrode, beyond the usual shift between those films, 30% of the barriers differed by over 0.25 eV (14% of their mean), and the worst by 2.5 eV, which can reverse the change on switching. So such a difference may come from the face that was found, and not from the film or electrode."], "members": [{"member": "Pd(001)", "note": "Its cell has 15 Å², with an electrode strained by up to 1%. It has doubts on the k-mesh, spin and carriers that may spill into the film in r²SCAN+rVV10. "}, {"member": "SrO-ended SrRuO₃(001)", "note": "Its cell has 15 Å², with an electrode strained by up to 1%. It has doubts on the k-mesh, spin and carriers that may spill into the film in r²SCAN+rVV10.", "r²SCAN+rVV10": 0.151}]}]}